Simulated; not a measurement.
{"formula": "Y3RuPt2In2Sn", "space_group": "Amm2", "property": "electric field gradients and quadrupole couplings", "method": {"name": "r²SCAN", "program": "dft", "known_error": "These runs use the DFT code's usual PAW data, as the ground state did."}, "notes": ["The gradients are for atoms at rest. Vzz is the tensor's principal value of largest size. A coupling is the size of eQVzz/h, for the isotope's tabulated quadrupole moment Q (Stone, IAEA, INDC(NDS)-0833, 2021). A site's number counts its element's sites in the structure's order.", "Spin–orbit coupling is left out, which can move the gradients at and beside Pt, In and Sn. In our tests it moved some heavy elements' by next to nothing, and Bi's in Bi₂Se₃ by over half.", "At Y1, Y2, Ru, In and Sn, a coarser mesh of k-points may change the gradient by up to a quarter, or by 0.04 × 10²¹ V/m² where it is small.", "We haven't compared a gradient at Pt with measurement, so the known error doesn't cover it.", "The gradients are those of the magnetic state, whose order, uneven filling of the orbitals or slight distortion can give a site a gradient or an asymmetry that the structure's symmetry forbids. Where it makes a site's atoms differ, the largest is given. An NQR line leaves out the hyperfine field of that order, which would split it.", "The remaining notes are on the crystal's structure and ground state.", "The magnetic orders were compared without spin–orbit coupling, which is strong on Ru, and can change which is lowest.", "r²SCAN can give a metal moments that are too large, or that the real one lacks, and can choose the wrong order."], "caution": "The crystal's structure or ground state is in some doubt; see the notes after the results.", "structure": {"cell": {"a": 3.724, "b": 13.394, "c": 7.729}, "sites": [["Y", "2a", 0, 0, 0], ["Y", "4d", 0, 0.2006, 0.3965], ["Ru", "2a", 0, 0, 0.5891], ["Pt", "4e", 0.5, 0.1666, 0.0981], ["In", "4e", 0.5, 0.1309, 0.7294], ["Sn", "2b", 0.5, 0, 0.3351]], "relaxed_in": "r²SCAN", "starting_structure": "a calculated one from the Open Quantum Materials Database"}, "values": {"sites": {"Y1": {"Vzz_1e21_V_per_m2": 2.2, "asymmetry": 0.67}, "Y2": {"Vzz_1e21_V_per_m2": 1.93, "asymmetry": 0.22}, "Ru": {"Vzz_1e21_V_per_m2": 13.4, "asymmetry": 0.05, "isotope": "101Ru", "quadrupole_coupling_size_MHz": 149, "highest_NQR_line_MHz": 44.6}, "Pt": {"Vzz_1e21_V_per_m2": 41.3, "asymmetry": 0.09, "Vzz_axis": "along a"}, "In": {"Vzz_1e21_V_per_m2": 4.14, "asymmetry": 0.55, "isotope": "115In", "quadrupole_coupling_size_MHz": 77.2, "highest_NQR_line_MHz": 12.5}, "Sn": {"Vzz_1e21_V_per_m2": -2.25, "asymmetry": 0.7}}}, "ground_state": {"method": "r²SCAN", "program": "dft", "energy_above_hull_meV_per_atom": 10, "magnetic_order": "antiferromagnetic", "kind_of_order_is_decided_in_this_method": false}, "notes_on_the_results": {"notes": ["By Löwdin's projections in the DFT code, Pt's d orbitals hold 9.05 electrons, and dxy + dx²−y² − (dxz + dyz)/2 − dz² is −0.03, with z along the axis of Vzz. These counts move charge from anions to cations, so they compare only between sites with like neighbours, and to about 0.03 electron. A positive imbalance makes Vzz more positive, but uneven p orbitals, which aren't counted, often outweigh it.", "The gradient at Pt is what is left of large parts that cancel.", "The remaining notes are on the crystal's structure and ground state.", "The magnetic order is undecided, since the lowest states are too close to rank with confidence."]}, "run_times": {"this_property": ["r²SCAN single point with electric field gradients (18 atoms, 504 k-points, spin-polarised): 6.3 min on 16 vCPUs (Intel Xeon).", "r²SCAN single point with electric field gradients on a coarser k-mesh as a check (18 atoms, 224 k-points, spin-polarised): 80 s on 16 vCPUs (Intel Xeon).", "r²SCAN single point (18 atoms, 264 k-points, spin-polarised): 4.0 min on 16 vCPUs (AMD EPYC).", "Together these used 3.1 vCPU-hours."]}}